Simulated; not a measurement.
{"formula": "FeSi2", "space_group": "Cmce", "property": "point defect", "of": {"defect": "Fe vacancy", "site": ["Fe", "8f", 0, 0.1932, 0.1878]}, "method": {"name": "HSE06 supercell at one k-point, with the atoms relaxed from where r²SCAN left them after a search in PBEsol, and corrected for its size, with r²SCAN's changes of energy in a larger supercell of 144 atoms", "program": "VASP 6.6.1, with our DFT code for the band gap and the permittivities, and pydefect 0.10.1 for the correction", "known_error": "This sort of defect wasn't checked systematically, but donors' levels deeper than 0.1 eV were 0.3 eV from measured ones on average, and anion vacancies' 0.5 eV; those tests had no larger supercell and no relaxation in the hybrid."}, "notes": ["An element's sites are numbered in the order in which the structure lists them.", "The remaining notes are on the crystal's structure and ground state.", "In an intermetallic compound, boride, carbide or silicide of a transition metal, the gap in r²SCAN can be too wide as well as too narrow."], "caution": "Some of these results are doubtful; see the notes after them.", "structure": {"cell": {"a": 9.815, "b": 7.704, "c": 7.755}, "sites": [["Fe", "8d", 0.2168, 0, 0], ["Fe", "8f", 0, 0.1932, 0.1878], ["Si", "16g", 0.1267, 0.0444, 0.727], ["Si", "16g", 0.1282, 0.2265, 0.4506]], "relaxed_in": "r²SCAN", "starting_structure": "a measured one from the Crystallography Open Database"}, "values": {}, "ground_state": {"method": "r²SCAN", "program": "our DFT code", "energy_above_hull_meV_per_atom": 0, "magnetic_order": "none"}, "notes_on_the_results": {"notes": ["Charges from +4 to −2 were calculated, in a supercell of 72 atoms whose images lie 9.8 Å apart. There, at one mean-value k-point, away from Γ, VASP relaxed 27 defect structures with PBEsol, and then, with r²SCAN, the best at each charge that the defect held. A relaxation stops, often at its first step in the second functional, once it is predicted to gain under 4 meV more in the first or 8 meV in the second, and that gain is counted. One that runs out of steps may have up to 50 meV left. The size correction (after Kumagai and Oba) uses a static permittivity of 38 to 40 by axis. Each of two sites of Fe had its own search through the charges. The numbers here are for the site Fe2, on which the defect costs least in r²SCAN, to within 0.1 eV, in mid-gap.", "VASP then relaxed the perfect cell and seven of the defect's structures in HSE06, on the same lattice. The perfect cell's atoms moved by up to 0.02 Å, which gained 0.04 eV, and the defect's structures were given the same moves beforehand. The valence-band top is the perfect cell's highest level, moved by r²SCAN's step from its k-point to the true top. The gap of 1.62 eV is HSE06's by our DFT code on r²SCAN's structure, plus the 0.02 eV by which relaxing widened it at the cell's k-point.", "With r²SCAN, VASP also relaxed the states that are stable or nearly so in a larger supercell, of 144 atoms whose images lie 12.5 Å apart, and corrected them likewise. That changed their energies by +0.06 eV at +2, +0.03 eV at +1, +0.01 eV at 0, −0.04 eV at −1 and −0.10 eV at −2. HSE06 wasn't run in that cell, and its energies at those charges are given the same changes.", "Its levels in HSE06 aren't settled, since not every run finished soundly.", "Counting from the valence-band top, the study from r²SCAN's energies, in HSE06's gap of 1.60 eV on r²SCAN's structure, has (+2/+1) at 0.49 eV; (+1/0) at 0.63 eV; (0/−1) at 1.28 eV; (−1/−2) at 1.36 eV.", "These further numbers aren't settled. By HSE06's own states, at +4, +2, 0, −1 and −2, (+2/0) lies 0.60 eV above the valence-band top, (0/−1) lies 0.66 eV above the valence-band top and (−1/−2) lies 0.52 eV below the conduction-band bottom."]}, "run_times": {"this_property": ["Our DFT code, r²SCAN single point (24 atoms, 36 k-points): 13 s on 4 vCPUs (AMD EPYC).", "Our DFT code, HSE06 single point with band energies (24 atoms, 64 k-points, bands at 4 k-points): 3.9 min on 16 vCPUs (AMD EPYC).", "Our DFT code, r²SCAN single point with band energies (24 atoms, 64 k-points, bands at 4 k-points): 18 s on 4 vCPUs (AMD EPYC).", "Our DFT code, r²SCAN DFPT Γ-point phonons, permittivity and Born charges with their ground state (24 atoms, 72 k-points, further k-points of its own for the field's response): 91 s on 16 vCPUs (AMD EPYC).", "pydefect, finite-size charge corrections, 39 runs: 1 to 3 s each on 4 vCPUs, summing to 80 s.", "Its runs, timed or not, include those on the perfect crystal, and the semilocal search for the defect's structures."]}}